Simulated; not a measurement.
{"formula": "BaAuVTe3", "space_group": "P2_1/m", "property": "phonon spectrum", "method": {"name": "harmonic phonons by finite displacements in r²SCAN+rVV10", "program": "Our DFT code for the forces and phonopy 4.13 for the interpolation, with our own scripts for the force constants and sums", "known_error": "In our tests of r²SCAN, 11 of 136 crystals with a measured structure had an imaginary mode, and in 7 crystals whose lowest mode was at 20i to 73i cm⁻¹, VASP's lay within 9 cm⁻¹ of it."}, "notes": ["The force constants are from frozen waves at 8 distinct wavevectors, on a superlattice that is at least 8 Å across.", "The electrons are smeared by 0.15 eV, which weakens any anomaly that comes from the Fermi surface.", "The zone's boundary is listed only where a wave doubles the cell.", "The k-points can move a metal's low modes far: in our tests a denser mesh raised one by half in one metal, and made a large imaginary one real in another.", "The dispersion's lines are in the reciprocal axes of the conventional cell, and run from Γ up to the wave that doubles the primitive cell. A point with * is interpolated, which is least sure for the lowest branches, and can make a real mode imaginary. On a superlattice under 10 Å across, a low mode with * can be off by half or more, as one was in our test of HfVGe.", "A negative frequency is an imaginary one.", "Wavevectors q are in the reciprocal axes of the conventional cell.", "The values leave out spin–orbit coupling.", "The remaining notes are on the crystal's structure and ground state.", "r²SCAN+rVV10 can give a metal moments that are too large, or that the real one lacks, and can choose the wrong order."], "caution": "Some of these results are doubtful; see the notes after them.", "structure": {"cell": {"a": 8.595, "b": 4.345, "c": 9.796, "beta": 104.35}, "sites": [["Ba", "2e", 0.2035, 0.25, 0.2429], ["Au", "2e", 0.0938, 0.25, 0.5547], ["V", "2e", 0.6782, 0.25, 0.1449], ["Te", "2e", 0.114, 0.25, 0.865], ["Te", "2e", 0.538, 0.25, 0.8581], ["Te", "2e", 0.719, 0.25, 0.4424]], "relaxed_in": "r²SCAN+rVV10", "starting_structure": "a calculated one from the Open Quantum Materials Database"}, "values": {"has_imaginary_modes": true, "most_imaginary_frequency_cm-1": -68, "most_imaginary_at": "q = (1/2, 0, 0)", "highest_frequency_cm-1": 200, "optical_frequencies_at_gamma_cm-1": [-58, -36, 24, 24, 39, 43, 58, 71, 72, 78, 78, 82, 84, 95, 98, 100, 100, 101, 106, 108, 111, 115, 126, 128, 133, 133, 140, 154, 165, 179, 184, 190, 197], "frequencies_at_zone_boundary_cm-1": {"q = (1/2, 0, 0)": [-68, 10, 18, 24, 27, 34, 39, 48, 56, 58, 61, 62, 72, 77, 81, 86, 89, 93, 99, 103, 104, 104, 105, 110, 120, 127, 129, 131, 132, 144, 150, 165, 180, 183, 194, 195], "q = (1/2, 0, 1/2)": [-62, -32, 17, 30, 33, 37, 39, 50, 58, 59, 59, 62, 68, 80, 80, 82, 86, 87, 95, 103, 104, 109, 110, 111, 116, 123, 130, 131, 133, 136, 156, 165, 176, 191, 193, 200], "q = (0, 0, 1/2)": [-60, -19, 13, 18, 28, 29, 32, 43, 46, 60, 64, 74, 75, 76, 79, 81, 94, 94, 99, 100, 104, 104, 107, 108, 119, 127, 128, 131, 132, 146, 150, 165, 179, 183, 194, 197], "q = (0, 1/2, 0)": [-21, -21, 25, 25, 49, 49, 62, 62, 72, 72, 80, 80, 80, 80, 90, 90, 94, 94, 98, 98, 111, 111, 119, 119, 124, 124, 145, 145, 157, 157, 164, 164, 174, 174, 185, 185], "q = (0, 1/2, 1/2)": [-20, -20, 33, 33, 49, 49, 64, 64, 67, 67, 77, 77, 80, 80, 89, 89, 94, 94, 98, 98, 108, 108, 119, 119, 127, 127, 145, 145, 155, 155, 163, 163, 171, 171, 193, 193], "q = (1/2, 1/2, 0)": [-18, -18, 25, 25, 54, 54, 64, 64, 73, 73, 76, 76, 80, 80, 87, 87, 93, 93, 101, 101, 112, 112, 116, 116, 124, 124, 146, 146, 155, 155, 160, 160, 171, 171, 192, 192], "q = (1/2, 1/2, 1/2)": [-17, -17, 33, 33, 53, 53, 62, 62, 70, 70, 74, 74, 80, 80, 86, 86, 95, 95, 102, 102, 112, 112, 117, 117, 124, 124, 145, 145, 156, 156, 162, 162, 174, 174, 187, 187]}, "dispersion_cm-1": {"(ζ, 0, 0)": {"ζ = 0": [-58, -36, 0, 0, 0, 23, 24, 39, 43, 58, 71, 73, 78, 78, 82, 84, 95, 98, 100, 100, 101, 106, 107, 111, 115, 126, 128, 133, 133, 140, 154, 165, 179, 184, 190, 197], "ζ = 1/4*": [-64, -20, 11, 15, 21, 28, 35, 39, 50, 57, 67, 69, 74, 78, 81, 84, 96, 96, 101, 102, 103, 105, 105, 108, 118, 125, 130, 132, 132, 141, 153, 165, 179, 184, 192, 196], "ζ = 1/2": [-68, 10, 18, 24, 27, 34, 39, 48, 56, 58, 61, 62, 72, 77, 81, 86, 89, 93, 99, 103, 104, 104, 105, 110, 120, 127, 129, 131, 132, 144, 150, 165, 180, 183, 194, 195]}, "(0, ζ, 0)": {"ζ = 0": [-58, -36, 0, 0, 0, 23, 24, 39, 43, 58, 71, 73, 78, 78, 82, 84, 95, 98, 100, 100, 101, 106, 107, 111, 115, 126, 128, 133, 133, 140, 154, 165, 179, 184, 190, 197], "ζ = 1/4*": [11, 13, 25, 27, 37, 51, 57, 61, 65, 70, 70, 73, 77, 80, 84, 87, 88, 97, 97, 98, 103, 106, 112, 113, 126, 126, 130, 136, 150, 150, 161, 166, 173, 174, 185, 189], "ζ = 1/2": [-21, -21, 25, 25, 49, 49, 62, 62, 72, 72, 80, 80, 80, 80, 90, 90, 94, 94, 98, 98, 111, 111, 119, 119, 124, 124, 145, 145, 157, 157, 164, 164, 174, 174, 185, 185]}, "(0, 0, ζ)": {"ζ = 0": [-58, -36, 0, 0, 0, 23, 24, 39, 43, 58, 71, 73, 78, 78, 82, 84, 95, 98, 100, 100, 101, 106, 107, 111, 115, 126, 128, 133, 133, 140, 154, 165, 179, 184, 190, 197], "ζ = 1/4*": [-59, -27, 11, 18, 18, 25, 29, 37, 44, 58, 69, 72, 78, 78, 81, 81, 93, 98, 100, 100, 102, 104, 107, 109, 118, 126, 128, 132, 132, 142, 153, 165, 179, 184, 192, 197], "ζ = 1/2": [-60, -19, 13, 18, 28, 29, 32, 43, 46, 60, 64, 74, 75, 76, 79, 81, 94, 94, 99, 100, 104, 104, 107, 108, 119, 127, 128, 131, 132, 146, 150, 165, 179, 183, 194, 197]}}, "density_of_states": {"bin_width_cm-1": 10, "percent_of_modes": [1, 3, 4, 4, 3, 6, 7, 8, 7, 7, 9, 6, 7, 3, 3, 5, 5, 4, 3, 3], "percent_imaginary": 3.3}, "mean_frequency_cm-1": null, "zero_point_energy_meV_per_atom": null, "vibrational_entropy_J_per_K_mol_atoms": null, "isochoric_heat_capacity_J_per_K_mol_atoms": null}, "ground_state": {"method": "r²SCAN+rVV10", "program": "our DFT code", "energy_above_hull_meV_per_atom": 93, "magnetic_order": "ferromagnetic", "kind_of_order_is_decided_in_this_method": false}, "notes_on_the_results": {"notes": ["The imaginary modes weren't calculated again with more k-points, although too few can make one where the bands are steep.", "There are imaginary modes at 8 of the 8 wavevectors that were calculated. The lowest calculated mode is 68i cm⁻¹ at q = (1/2, 0, 0). It has 55% of its kinetic energy on V, 28% on Te and 14% on Au, and moves the atoms mostly along b. V moves furthest. So in r²SCAN the crystal would distort at 0 K, but that functional can invent such a mode in a magnetic metal. In our test it gave a stable ferromagnet (hcp Co) a mode of about 250i cm⁻¹ in two codes, where PBEsol has a real one at 266 cm⁻¹.", "The sums over the modes don't count as values, since they need every mode to be real. With every imaginary mode, which is 3.3% of all, taken as a real one of the same size, the sums over the zone give a mean frequency of 99 cm⁻¹, a zero-point energy of 18.4 meV per atom, and at 298 K an entropy of 47.9 and a heat capacity of 24.4 J/(K·mol of atoms).", "The forces are those of its calculated ferromagnetic order at 0 K.", "The remaining notes are on the crystal's structure and ground state.", "The crystal's relaxation moved far from the starting structure.", "The magnetic order is undecided, since the lowest states are too close to rank with confidence."]}, "run_times": {"this_property": ["Our DFT code, r²SCAN+rVV10 single point, 97 runs (spin-polarised): from 35 s (12 atoms, 192 k-points) to 9.5 min (24 atoms, 96 k-points) on 16 vCPUs, summing to 4.4 h.", "phonopy, phonon spectrum and thermal properties from given force constants (12 atoms): 2 s on 4 vCPUs (AMD EPYC).", "phonopy, phonon density of states from given force constants (12 atoms): 2 s on 4 vCPUs (AMD EPYC).", "phonopy, phonon dispersion from given force constants (12 atoms): 1 s on 4 vCPUs (AMD EPYC).", "Together these used 70 vCPU-hours."]}}